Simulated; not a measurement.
{"formula": "Y3HfFe8", "space_group": "R3m", "property": "Bader charges", "method": {"name": "r²SCAN, with Bader's analysis of the density", "program": "our DFT code", "known_error": "In our tests on over 100 crystals, our DFT code's and VASP's mean charges of an element differed by 0.01 e in the median, and by about 0.3 e at most, in perchlorates, where our DFT code's match a calculation with all the electrons."}, "notes": ["Sites are numbered by element in the order of the structure's list, and are given only where an element's atoms differ by 0.05 e or more.", "A Bader charge is not an oxidation state: in a salt it's usually smaller, and in an alloy it also counts how the atoms share the space.", "Our own script averages the atoms' charges, and gives any maximum of the density on a bond between two like atoms of a non-metal or metalloid to those atoms.", "Electrons between the atoms, as in an electride, count as an atom's unless the density has a maximum there.", "The values leave out spin–orbit coupling.", "The remaining notes are on the crystal's structure and ground state.", "r²SCAN puts the magnetic metals Cr, Fe and Co too low in energy beside many of their compounds, so one that has been made can seem unstable, most of all where that element is among its competing phases.", "r²SCAN can give a metal moments that are too large, or that the real one lacks, and can choose the wrong order."], "structure": {"cell": {"a": 5.138, "c": 25.204}, "sites": [["Y", "3a", 0, 0, 0], ["Y", "3a", 0, 0, 0.1253], ["Y", "3a", 0, 0, 0.5005], ["Hf", "3a", 0, 0, 0.6253], ["Fe", "3a", 0, 0, 0.3123], ["Fe", "3a", 0, 0, 0.8127], ["Fe", "9b", 0.1658, 0.8342, 0.8981], ["Fe", "9b", 0.1685, 0.8315, 0.3937]], "relaxed_in": "r²SCAN", "starting_structure": "a calculated one from the Alexandria database"}, "values": {"mean_charges_e": {"Y": 1.41, "Hf": 1.16, "Fe": -0.67}, "charges_of_unlike_sites_e": {"Y1": 1.44, "Y2": 1.38, "Y3": 1.4, "Fe1": -0.62, "Fe2": -0.72, "Fe3": -0.66, "Fe4": -0.68}, "mean_basin_volumes_Å3": {"Y": 14.8, "Hf": 16.3, "Fe": 16.4}}, "ground_state": {"method": "r²SCAN", "program": "our DFT code", "energy_above_hull_meV_per_atom": 55, "magnetic_order": "ferrimagnetic"}, "run_times": {"this_property": ["Our DFT code, r²SCAN single point with Bader charges (12 atoms, 500 k-points, spin-polarised): 73 s on 16 vCPUs (AMD EPYC)."]}}